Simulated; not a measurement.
{"formula": "Sr2IrN", "space_group": "P4/mmm", "property": "electric field gradients and quadrupole couplings", "method": {"name": "r²SCAN+rVV10", "program": "dft", "known_error": "These runs use's own PAW data, which differ from the ground state's."}, "notes": ["The gradients are for atoms at rest. Vzz is the tensor's principal value of largest size. A coupling is the size of eQVzz/h, for the isotope's tabulated quadrupole moment Q (Stone, IAEA, INDC(NDS)-0833, 2021).", "Spin–orbit coupling is left out, which can move the gradients at and beside Ir. In our tests it moved some heavy elements' by next to nothing, and Bi's in Bi₂Se₃ by over half."], "caution": "Some of these results are doubtful; see the notes after them.", "structure": {"cell": {"a": 5.35, "c": 3.761}, "sites": [["Sr", "2e", 0, 0.5, 0.5], ["Ir", "1a", 0, 0, 0], ["N", "1b", 0, 0, 0.5]], "relaxed_in": "r²SCAN+rVV10", "starting_structure": "a calculated one from the Alexandria database"}, "values": {"sites": {"Sr": {"Vzz_1e21_V_per_m2": -12.9, "asymmetry": 0.65, "isotope": "87Sr", "quadrupole_coupling_size_MHz": 95.3, "highest_NQR_line_MHz": 15.3}, "Ir": {"Vzz_1e21_V_per_m2": -56.8, "asymmetry": 0.0, "Vzz_axis": "along c (towards a neighbouring N)", "isotope": "191Ir", "quadrupole_coupling_size_MHz": 1121, "highest_NQR_line_MHz": 560}, "N": {"Vzz_1e21_V_per_m2": -3.97, "asymmetry": 0.0, "isotope": "14N", "quadrupole_coupling_size_MHz": 1.96, "highest_NQR_line_MHz": 1.47}}}, "ground_state": {"method": "r²SCAN+rVV10", "program": "dft", "energy_above_hull_meV_per_atom": 7, "magnetic_order": "none"}, "notes_on_the_results": {"notes": ["By Löwdin's projections in the DFT code, Ir's d orbitals hold 7.78 electrons, and dxy + dx²−y² − (dxz + dyz)/2 − dz² is +0.87, with z along the axis of Vzz. These counts move charge from anions to cations, so they compare only between sites with like neighbours, and to about 0.03 electron. A positive imbalance makes Vzz more positive, but uneven p orbitals, which aren't counted, often outweigh it.", "The gradient at Ir is less sure than the known error says.", "At Sr and N, a coarser mesh of k-points may change the gradient by up to a quarter, or by 0.04 × 10²¹ V/m² where it is small."]}, "run_times": {"this_property": ["r²SCAN+rVV10 single point with electric field gradients (4 atoms, 9,450 k-points): 1.8 min on 4 vCPUs (Intel Xeon).", "r²SCAN+rVV10 single point with electric field gradients on a coarser k-mesh as a check (4 atoms, 3,630 k-points): 28 s on 4 vCPUs (Intel Xeon).", "r²SCAN+rVV10 single point (4 atoms, 1,944 k-points): 18 s on 4 vCPUs (AMD EPYC).", "Together these used 10 vCPU-minutes."]}}